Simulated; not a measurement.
{"formula": "Li2NiP2O7", "space_group": "P2_1", "property": "relaxed structure and formation energy", "method": {"name": "r²SCAN+U (U = 2.4 eV on Ni)", "program": "dft", "known_error": "On oxides and halides with a U in our tests, it missed measured formation enthalpies by 0.03 eV per atom and volumes by 1% on average. Its competing phases and elements may have used any of our builds. Put on one zero, their energies agreed within 0.13 meV per atom in nine of ten, but about one magnetic run in fifty ended in another state."}, "notes": ["A learned potential took the relaxation's first steps, and DFT finished it. No distortion of lower symmetry was looked for, except any that an order of spins or orbitals brings, so the crystal may be unstable against one.", "The hull is built from a list of measured and predicted phases of these elements, in the same method. Most of those were relaxed by a learned potential and then loosely by DFT, which in a few left the potential's cell as it was.", "The energies of the metals with a U, and of O₂, F₂ and Cl₂, each have a shift that is fitted to measured formation enthalpies.", "A label such as Li1 counts that element's sites, in the structure's order.", "The formation energy is relative to bcc Li, Ni's fitted energy, black P (measured enthalpies usually start from red P or else from white P, which lies higher) and O₂'s fitted energy.", "The relaxed crystal is itself among the listed phases, one from the Materials Project.", "In our tests on oxides of divalent Mn or Ni, the gap in r²SCAN with a U was mostly too narrow, by up to 1.8 eV.", "r²SCAN+U can choose the wrong magnetic order, or give one to a crystal that really has none."], "structure": {"cell": {"a": 4.927, "b": 8.147, "c": 7.068, "beta": 109.23}, "sites": [["Li", "2a", 0.1483, 0, 0.4116], ["Li", "2a", 0.3343, 0.3276, 0.8508], ["Ni", "2a", 0.2968, 0.6867, 0.7797], ["P", "2a", 0.1061, 0.9987, 0.9811], ["P", "2a", 0.2891, 0.3902, 0.4141], ["O", "2a", 0.0776, 0.4946, 0.8824], ["O", "2a", 0.1058, 0.5172, 0.2462], ["O", "2a", 0.1187, 0.2331, 0.4016], ["O", "2a", 0.2699, 0.8394, 0.9953], ["O", "2a", 0.2994, 0.1481, 0.0154], ["O", "2a", 0.3213, 0.4794, 0.6099], ["O", "2a", 0.4203, 0.8645, 0.6128]], "relaxed_in": "r²SCAN+U (U = 2.4 eV on Ni)", "before_relaxation": {"source": "a calculated one from the Materials Project", "space_group": "P2_1", "cell": {"a": 4.997, "b": 8.28, "c": 7.112, "beta": 109.13}, "sites": [["Li", "2a", 0.1573, 0, 0.4161], ["Li", "2a", 0.3306, 0.3251, 0.8495], ["Ni", "2a", 0.2968, 0.6839, 0.7792], ["P", "2a", 0.111, 0.9946, 0.9829], ["P", "2a", 0.2851, 0.3879, 0.4131], ["O", "2a", 0.0691, 0.4921, 0.8784], ["O", "2a", 0.1025, 0.5134, 0.244], ["O", "2a", 0.1137, 0.2331, 0.4043], ["O", "2a", 0.2707, 0.8356, 0.9962], ["O", "2a", 0.3045, 0.1422, 0.0146], ["O", "2a", 0.3218, 0.4787, 0.6084], ["O", "2a", 0.4278, 0.8605, 0.6156]]}}, "values": {"formation_energy_eV_per_atom": -2.38, "energy_above_hull_meV_per_atom": 9, "band_gap_eV": 4.6, "gap_is_direct": false, "least_direct_gap_eV": 4.63, "density_g_per_cm3": 3.06, "volume_Å3_per_atom": 11.16, "magnetic_order": "antiferromagnetic", "kind_of_order_is_decided_in_this_method": true, "net_moment_μB_per_formula_unit": 0.0, "dimensions_of_bonding": 3, "is_polar": true, "nearest_neighbours_Å": {"P–O": 1.51, "Li–O": 1.9, "Ni–O": 2.01}, "neighbours": {"Li1": "5 O (3 at 1.90 to 2.01, 1 at 2.27 and 1 at 2.67 Å) and 1 Ni at 2.65 Å [2 more O at 3.06 to 3.07 Å]", "Li2": "4 O at 1.90 to 2.09 Å [LiO₄, with angles of 80 to 165°]", "Ni": "6 O at 2.01 to 2.16 Å [NiO₆ octahedron, angles 75 to 99°]", "P1 and P2": "4 O at 1.51 to 1.61 Å", "O1": "1 P at 1.53 Å, 2 Li at 1.92 and 2.01 Å and 1 Ni at 2.16 Å", "O2": "2 P at 1.61 Å (134° apart)", "O3, O4, O5 and O7": "1 P at 1.51 to 1.52 Å, 1 Li at 1.90 to 1.94 Å and 1 Ni at 2.01 to 2.08 Å", "O6": "1 P at 1.52 Å, 3 Li (1 at 2.09, 1 at 2.27 and 1 at 2.67 Å) and 1 Ni at 2.10 Å"}, "shortest_distances_of_other_pairs_Å": {"Li–P": 2.78, "Li–Li": 2.86}, "lowest_mixture_of_other_formulas": [{"formula": "Li2Ni3(P2O7)2", "space_group": "P2_1/c", "share_of_atoms": 0.639, "formation_energy_eV_per_atom": -2.257, "structure_is_from": "the Materials Project"}, {"formula": "Li4P2O7", "space_group": "P2_1/c", "share_of_atoms": 0.361, "formation_energy_eV_per_atom": -2.622, "structure_is_from": "the Materials Project"}], "energy_above_that_mixture_meV_per_atom": 9}, "notes_on_the_results": {"notes": ["Through its 5 O, Li1 shares a face with 1 Ni, edges with 1 Li and 1 P, and corners with 3 Li (Li–O–Li 108 to 170°), 2 Ni and 3 P. Through its 4 O, Li2 shares edges with 1 Li and 2 Ni, and corners with 1 Li (Li–O–Li 108°) and 4 P. Through its 6 O, Ni shares a face with 1 Li, edges with 2 Li, and corners with 2 Li and 6 P. Through its 4 O, P1 shares corners with 4 Li, 3 Ni and 1 P (P–O–P 134°). Through its 4 O, P2 shares an edge with 1 Li, and corners with 3 Li, 3 Ni and 1 P (P–O–P 134°).", "Only estimates put some other structures of this formula higher, so one may still be lower. They rest partly on stored DFT results in the DFT code's r²SCAN+U+rVV10, shifted by a fit to the scale of the DFT code's r²SCAN+U, and partly on structures that a learned potential relaxed, and DFT didn't. The nearest are in space groups P1, C2/c and P-1, and are estimated to lie about 15, 20 and 30 meV per atom higher.", "Occupations of the d shells' natural orbitals, out of 1 for each spin, with U = 2.4 eV on Ni: Ni, majority 1.00 × 4, 0.99 and minority 1.00 × 3, 0.12, 0.11.", "The band gap is indirect, from the zone-boundary point k = (0.5, 0, −0.5) to the zone-boundary point k = (0, 0.5, 0.5). The least direct gap lies at a point near k = (0.51, 0.19, −0.24). Here k is in the reciprocal axes of the conventional cell."]}, "run_times": {"relaxation_and_ground_state": ["The learned potential PET-OMat, first guess at the structure, which DFT may not use (24 atoms): 13 s on 4 vCPUs (AMD EPYC).", "r²SCAN+U single point, 2 runs (24 atoms, spin-polarised): 16 s (40 k-points) and 25 s (144 k-points) on 16 vCPUs.", "r²SCAN+U single point (24 atoms, 144 k-points, spin-polarised): 4 s on one H100 GPU.", "r²SCAN+U relaxation (24 atoms, 40 k-points, spin-polarised, 8 steps): 6 s on one H100 GPU.", "r²SCAN+U single point, 2 runs (24 atoms, 40 k-points, light settings): 30 s and 37 s (spin-polarised) on 4 vCPUs (Intel Xeon).", "r²SCAN+U single point, 13 runs (spin-polarised, light settings): from 12 s to 35 s (both of those: 48 atoms, 20 k-points) on 16 vCPUs, summing to 5.0 min.", "r²SCAN+U single point with band energies, 2 runs (24 atoms, 144 k-points, spin-polarised): 35 s (bands at 52 k-points) and 1.8 min (bands at 155 k-points) on 16 vCPUs.", "r²SCAN+U single point with band energies (24 atoms, 144 k-points, bands at 15 k-points, spin-polarised): 4 s on one H100 GPU.", "Together these used 2.3 vCPU-hours and 14 s of an H100."]}}